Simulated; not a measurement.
{"material": "RhBi on GaN(000-1)", "family": "contacts to nitride semiconductors", "design": {"semiconductor": "GaN", "face": "(000-1)", "contact": "RhBi"}, "name": "RhBi on GaN(000-1)", "semiconductor": "GaN", "semiconductor_face": "(000-1)", "contact": "RhBi", "contact_structure": "relaxed from COD 9008914", "contact_space_group": "P6_3/mmc", "spin": "none, so any magnetic order is left out", "terminating_element": null, "segregated_element": null, "method": "Periodic cells of alternating semiconductor and contact, each with two interfaces and its own orientation of the contact, which takes the strain. The learned potential PET-MAD chose each cell's endings and arrangement. Our DFT code then relaxed all but the semiconductor's middle in r²SCAN (PAW, 480 eV). A barrier joins r²SCAN's Fermi level to the bulk's HSE06 band edges through the electrostatic potential in that middle, with spin–orbit coupling in the valence edge. It is the named face's, and the interface energy is the mean of that face's and the opposite one's. The interface energy is against the bulk semiconductor and the strained contact, whose strain energy is the learned potential's, at the chemical potentials given, which are in the middle of any range that is left free, and against the pure element for any added atoms. That with no reservoir has each cell at the potentials that favour it least, of those that the two crystals allow. A relaxation has settled once its forces are under 0.12 eV/Å and the next step promises under 0.03 eV, or once they are under 0.35 eV/Å and two steps have gained under 0.03 eV.", "check_against_measurements": {"summary": "This method failed its comparison with measurements on such contacts. Against published electron barriers of 13 contacts on GaN and AlN, it was 1.16 eV off (root mean square), though studies of n-type and p-type layers differ by more than that among themselves. Within one study, the difference between two contacts was 1.00 eV off, which is worse than the 0.42 eV of predicting none. AlGaN₂, BN, most compounds and interface energies are unchecked. That comparison came before the search was made to favour stoichiometric faces, and a rerun of most of its cases was still worse than predicting none. The calculated gaps of GaN and AlN are 3.15 and 5.61 eV, against a measured 3.43 (Liu et al., MRS Proceedings) and 6.02 (Physical Review B 82, 075208, 2010). So these values are this method's, and aren't known to be a real contact's.", "properties": {}}, "notes": ["on this polar face the barrier is rough, as the potential's slope in the semiconductor's middle is followed in a straight line to the face", "every interface is clean and at 0 K; the search lets the outer 3 to 4 Å of each crystal mix, which for a reactive metal can take up most or all of the contact, as that may be only 11 Å thick", "the search is short and can miss the lowest arrangement, and the barriers have no image lowering or band bending", "the k-mesh is shifted to leave out the zone's centre, so states at a band's very edge aren't sampled; a negative barrier means that the Fermi level lies in the band, and its size is rough", "VASP supplied the band edges' small steps from the k-mesh to the true extrema, and the spin–orbit shift", "in choosing the cells, any more or less N than a stoichiometric face has was priced at whichever end of the semiconductor's range of chemical potentials favours it least", "the search could add or remove outer atoms, so the element that meets the contact needn't be the one that usually ends this face"], "electron_barrier_eV": 2.05, "hole_barrier_eV": 1.11, "hse06_band_gap_eV": 3.15, "interface_energy_J_per_m2": 1.85, "interface_energy_with_no_reservoir_J_per_m2": 1.95, "values_are": "means over the cells", "cells_without_a_result": 0, "barrier_standard_error_eV": 0.19, "barrier_standard_error_is": "from the 0.27 eV by which such a contact's cells usually scatter", "chemical_potentials_against_the_elements_eV": {"Ga": -0.65, "N": -0.65, "Rh": -0.19, "Bi": -0.19}, "cells": [{"contact_face": "(0001)", "contact_strains_percent": [2.1, 2.1], "area_angstrom2": 61.6, "formula": "Bi24Ga63N63Rh22", "electron_barrier_eV": 2.05, "hole_barrier_eV": 1.1, "interface_energy_J_per_m2": 1.81, "rough_electron_barrier_at_the_opposite_face_eV": 0.37, "k_mesh": [4, 4, 1], "largest_force_eV_per_angstrom": 0.068, "relaxation_settled": true, "thickest_mixed_layer_angstrom": 0.0, "contact_atoms": 46, "contact_atoms_over_3.6_angstrom_from_the_semiconductors": 36, "structure_from_the_learned_potential": {"lattice_angstrom": [[6.377, 5.523, 0.0], [-7.971, 2.761, 0.0], [4.809, 0.99, 40.388]], "species": ["Rh", "Rh", "Rh", "Rh", "Bi", "Bi", "Bi", "Bi", "Rh", "Ga", "Ga", "Ga", "Ga", "Ga", "Ga", "N", "N", "N", "N", "N", "Ga", "N", "N", "Ga", "Ga", "Ga", "Ga", "Ga", "Ga", "Ga", "N", "N", "N", "N", "N", "N", "N", "Ga", "Ga", "Ga", "Ga", "Ga", "Ga", "Ga", "N", "N", "N", "N", "N", "N", "N", "Ga", "Ga", "Ga", "Ga", "Ga", "Ga", "Ga", "N", "N", "N", "N", "N", "N", "N", "Ga", "Ga", "Ga", "Ga", "Ga", "Ga", "Ga", "N", "N", "N", "N", "N", "N", "N", "Ga", "Ga", "Ga", "Ga", "Ga", "Ga", "Ga", "N", "N", "N", "N", "N", "N", "N", "Ga", "Ga", "Ga", "Ga", "Ga", "Ga", "Ga", "N", "N", "N", "N", "N", "N", "N", "Ga", "Ga", "Ga", "Ga", "Ga", "Ga", "Ga", "N", "N", "N", "N", "N", "N", "N", "Ga", "Ga", "Ga", "Ga", "Ga", "Ga", "Ga", "N", "N", "N", "N", "N", "N", "N", "Rh", "Bi", "Bi", "Bi", "Bi", "Rh", "Rh", "Rh", "Rh", "Bi", "Bi", "Bi", "Bi", "Rh", "Rh", "Rh", "Rh", "Bi", "Bi", "Bi", "Bi", "Rh", "Rh", "Rh", "Rh", "Bi", "Bi", "Bi", "Bi", "Rh", "Rh", "Rh", "Rh", "Bi", "Bi", "Bi", "Bi"], "cartesian_positions_angstrom": [[1.585, 6.436, -14.859], [5.492, 5.08, -14.891], [-1.533, 3.732, -14.883], [2.406, 2.21, -14.883], [-2.264, 1.528, -13.404], [0.87, 3.937, -13.397], [-3.192, 5.514, -13.551], [-6.594, 2.79, -13.393], [1.591, 6.438, -12.284], [-3.187, 5.519, -10.757], [3.2, 5.506, -10.664], [-7.906, 2.772, -10.719], [-4.774, 2.774, -10.665], [-0.017, 5.518, -10.658], [1.55, 2.804, -10.717], [-1.56, 0.868, -10.061], [-0.057, 3.675, -10.058], [-1.607, 6.455, -10.099], [-3.169, 3.68, -10.1], [3.181, 3.66, -10.1], [-1.609, 2.696, -10.71], [-6.349, 3.732, -10.059], [1.596, 6.44, -9.96], [-1.598, 6.445, -8.099], [3.185, 3.672, -8.1], [-3.183, 3.679, -8.098], [-1.584, 0.903, -8.079], [-6.37, 3.694, -8.079], [1.595, 6.44, -8.014], [-0.016, 3.676, -8.076], [-1.604, 2.745, -7.475], [1.589, 2.77, -7.474], [-1.58, 8.279, -7.474], [-0.014, 5.517, -7.467], [3.198, 5.507, -7.468], [-3.189, 5.519, -7.489], [-4.779, 2.771, -7.466], [-4.78, 2.767, -5.493], [-3.187, 5.521, -5.509], [-1.597, 2.757, -5.5], [-0.007, 5.52, -5.493], [0.005, -0.002, -5.501], [1.594, 2.765, -5.5], [3.194, 5.516, -5.494], [-6.377, 3.683, -4.882], [3.191, 3.676, -4.882], [-3.186, 3.682, -4.882], [-1.598, 6.442, -4.882], [-1.592, 0.917, -4.882], [-0.003, 3.679, -4.882], [1.594, 6.441, -4.888], [-6.377, 3.682, -2.917], [3.188, 3.682, -2.917], [-3.188, 3.682, -2.917], [-1.594, 6.443, -2.917], [-1.594, 0.92, -2.917], [0.0, 3.682, -2.917], [1.594, 6.443, -2.917], [-4.783, 2.761, -2.277], [-3.188, 5.522, -2.277], [-1.594, 2.761, -2.277], [0.0, 5.522, -2.277], [0.0, 0.0, -2.277], [1.594, 2.761, -2.277], [3.188, 5.522, -2.277], [-4.783, 2.761, -0.32], [-3.188, 5.522, -0.32], [-1.594, 2.761, -0.32], [0.0, 5.522, -0.32], [0.0, 0.0, -0.32], [1.594, 2.761, -0.32], [3.188, 5.522, -0.32], [-6.377, 3.682, 0.32], [3.188, 3.682, 0.32], [-3.188, 3.682, 0.32], [-1.594, 6.443, 0.32], [-1.594, 0.92, 0.32], [0.0, 3.682, 0.32], [1.594, 6.443, 0.32], [-6.377, 3.682, 2.277], [3.188, 3.682, 2.277], [-3.188, 3.682, 2.277], [-1.594, 6.443, 2.277], [-1.594, 0.92, 2.277], [0.0, 3.682, 2.277], [1.594, 6.443, 2.277], [-4.783, 2.761, 2.917], [-3.188, 5.522, 2.917], [-1.594, 2.761, 2.917], [0.0, 5.522, 2.917], [0.0, 0.0, 2.917], [1.594, 2.761, 2.917], [3.188, 5.522, 2.917], [-4.787, 2.761, 4.873], [-3.188, 5.525, 4.878], [-1.589, 2.76, 4.873], [0.005, 5.523, 4.872], [0.001, 0.008, 4.872], [1.59, 2.762, 4.872], [3.188, 5.53, 4.873], [-6.378, 3.685, 5.518], [3.178, 3.689, 5.489], [-3.188, 3.672, 5.488], [-1.585, 6.452, 5.49], [-1.594, 0.921, 5.518], [0.0, 3.685, 5.518], [1.594, 6.444, 5.514], [-6.379, 3.682, 7.484], [1.593, 6.446, 7.478], [-3.185, 3.662, 7.441], [-1.596, 0.925, 7.483], [0.005, 3.688, 7.483], [3.168, 3.694, 7.443], [-1.578, 6.46, 7.442], [-3.19, 5.525, 7.948], [3.184, 5.524, 8.11], [-0.004, 5.532, 8.113], [1.594, 2.758, 8.121], [-4.782, 2.762, 8.102], [-0.007, 0.006, 8.123], [-1.584, 2.767, 8.112], [-3.195, 5.514, 9.86], [3.164, 5.476, 10.089], [1.646, 2.746, 10.098], [6.331, 5.497, 10.099], [-0.036, 5.579, 10.091], [-4.72, 2.771, 10.079], [-1.597, 2.825, 10.086], [-1.684, 6.419, 10.636], [3.254, 3.634, 10.629], [-3.172, 3.757, 10.61], [-1.631, 0.961, 10.693], [0.048, 3.71, 10.698], [-6.384, 3.638, 10.692], [1.593, 6.451, 10.703], [1.616, 6.481, 12.84], [0.563, 4.071, 12.915], [-6.318, 3.084, 12.921], [-2.147, 1.284, 12.908], [-3.154, 5.647, 12.755], [3.257, 4.613, 14.269], [-0.839, 6.046, 14.268], [-3.908, 3.367, 14.244], [0.024, 1.89, 14.363], [5.59, 5.08, 15.708], [1.629, 6.517, 15.681], [2.471, 2.363, 15.698], [-1.586, 3.781, 15.706], [3.214, 4.679, 17.105], [-0.746, 6.04, 17.106], [0.035, 1.906, 17.124], [-3.965, 3.272, 17.099], [-3.161, 5.584, 18.502], [0.826, 4.202, 18.507], [-6.35, 2.824, 18.507], [-2.361, 1.442, 18.505], [3.208, 4.664, 19.917], [-0.772, 6.048, 19.916], [0.023, 1.903, 19.92], [-3.961, 3.278, 19.913], [5.603, 5.123, 21.328], [1.62, 6.502, 21.333], [2.418, 2.358, 21.328], [-1.567, 3.745, 21.327], [3.211, 4.657, 22.712], [-0.773, 6.048, 22.711], [0.026, 1.904, 22.714], [-3.954, 3.282, 22.707], [-3.162, 5.583, 24.133], [0.856, 4.17, 24.183], [-6.402, 2.81, 24.18], [-2.357, 1.488, 24.178]]}, "structure_relaxed_in_r2scan": {"lattice_angstrom": [[6.377, 5.523, 0.0], [-7.971, 2.761, 0.0], [4.812, 0.968, 40.321]], "species": ["Rh", "Rh", "Rh", "Rh", "Bi", "Bi", "Bi", "Bi", "Rh", "Ga", "Ga", "Ga", "Ga", "Ga", "Ga", "N", "N", "N", "N", "N", "Ga", "N", "N", "Ga", "Ga", "Ga", "Ga", "Ga", "Ga", "Ga", "N", "N", "N", "N", "N", "N", "N", "Ga", "Ga", "Ga", "Ga", "Ga", "Ga", "Ga", "N", "N", "N", "N", "N", "N", "N", "Ga", "Ga", "Ga", "Ga", "Ga", "Ga", "Ga", "N", "N", "N", "N", "N", "N", "N", "Ga", "Ga", "Ga", "Ga", "Ga", "Ga", "Ga", "N", "N", "N", "N", "N", "N", "N", "Ga", "Ga", "Ga", "Ga", "Ga", "Ga", "Ga", "N", "N", "N", "N", "N", "N", "N", "Ga", "Ga", "Ga", "Ga", "Ga", "Ga", "Ga", "N", "N", "N", "N", "N", "N", "N", "Ga", "Ga", "Ga", "Ga", "Ga", "Ga", "Ga", "N", "N", "N", "N", "N", "N", "N", "Ga", "Ga", "Ga", "Ga", "Ga", "Ga", "Ga", "N", "N", "N", "N", "N", "N", "N", "Rh", "Bi", "Bi", "Bi", "Bi", "Rh", "Rh", "Rh", "Rh", "Bi", "Bi", "Bi", "Bi", "Rh", "Rh", "Rh", "Rh", "Bi", "Bi", "Bi", "Bi", "Rh", "Rh", "Rh", "Rh", "Bi", "Bi", "Bi", "Bi", "Rh", "Rh", "Rh", "Rh", "Bi", "Bi", "Bi", "Bi"], "cartesian_positions_angstrom": [[1.564, 6.447, -14.851], [5.525, 5.106, -14.873], [-1.546, 3.707, -14.89], [2.373, 2.253, -14.863], [-2.275, 1.53, -13.411], [0.853, 3.997, -13.42], [-3.186, 5.524, -13.582], [-6.554, 2.794, -13.408], [1.601, 6.446, -12.248], [-3.186, 5.518, -10.795], [3.2, 5.505, -10.656], [-7.904, 2.779, -10.758], [-4.773, 2.776, -10.65], [-0.02, 5.52, -10.658], [1.543, 2.807, -10.753], [-1.557, 0.865, -10.057], [-0.064, 3.673, -10.062], [-1.607, 6.46, -10.099], [-3.164, 3.681, -10.098], [3.18, 3.658, -10.101], [-1.613, 2.686, -10.77], [-6.35, 3.737, -10.057], [1.594, 6.439, -9.957], [-1.6, 6.451, -8.117], [3.185, 3.67, -8.118], [-3.176, 3.681, -8.118], [-1.581, 0.904, -8.094], [-6.37, 3.699, -8.091], [1.595, 6.441, -8.02], [-0.02, 3.676, -8.096], [-1.602, 2.746, -7.47], [1.587, 2.774, -7.47], [-1.578, 8.281, -7.469], [-0.016, 5.519, -7.464], [3.198, 5.507, -7.464], [-3.188, 5.521, -7.486], [-4.775, 2.774, -7.464], [-4.779, 2.769, -5.499], [-3.188, 5.522, -5.515], [-1.597, 2.756, -5.506], [-0.009, 5.52, -5.499], [0.006, -0.002, -5.505], [1.593, 2.766, -5.506], [3.195, 5.514, -5.499], [-6.376, 3.685, -4.88], [3.19, 3.676, -4.879], [-3.185, 3.684, -4.879], [-1.598, 6.443, -4.88], [-1.591, 0.917, -4.88], [-0.004, 3.68, -4.88], [1.594, 6.442, -4.886], [-6.377, 3.682, -2.917], [3.188, 3.682, -2.917], [-3.188, 3.682, -2.917], [-1.594, 6.443, -2.917], [-1.594, 0.92, -2.917], [0.0, 3.682, -2.917], [1.594, 6.443, -2.917], [-4.783, 2.761, -2.277], [-3.188, 5.522, -2.277], [-1.594, 2.761, -2.277], [0.0, 5.522, -2.277], [0.0, 0.0, -2.277], [1.594, 2.761, -2.277], [3.188, 5.522, -2.277], [-4.783, 2.761, -0.32], [-3.188, 5.522, -0.32], [-1.594, 2.761, -0.32], [0.0, 5.522, -0.32], [0.0, 0.0, -0.32], [1.594, 2.761, -0.32], [3.188, 5.522, -0.32], [-6.377, 3.682, 0.32], [3.188, 3.682, 0.32], [-3.188, 3.682, 0.32], [-1.594, 6.443, 0.32], [-1.594, 0.92, 0.32], [0.0, 3.682, 0.32], [1.594, 6.443, 0.32], [-6.377, 3.682, 2.277], [3.188, 3.682, 2.277], [-3.188, 3.682, 2.277], [-1.594, 6.443, 2.277], [-1.594, 0.92, 2.277], [0.0, 3.682, 2.277], [1.594, 6.443, 2.277], [-4.783, 2.761, 2.917], [-3.188, 5.522, 2.917], [-1.594, 2.761, 2.917], [0.0, 5.522, 2.917], [0.0, 0.0, 2.917], [1.594, 2.761, 2.917], [3.188, 5.522, 2.917], [-4.787, 2.762, 4.877], [-3.188, 5.527, 4.884], [-1.588, 2.761, 4.876], [0.007, 5.524, 4.877], [0.002, 0.011, 4.876], [1.589, 2.763, 4.876], [3.188, 5.533, 4.877], [-6.376, 3.688, 5.522], [3.176, 3.692, 5.487], [-3.186, 3.673, 5.486], [-1.582, 6.456, 5.486], [-1.592, 0.924, 5.52], [0.001, 3.686, 5.52], [1.595, 6.448, 5.517], [-6.378, 3.688, 7.493], [1.597, 6.451, 7.487], [-3.182, 3.662, 7.439], [-1.594, 0.931, 7.491], [0.006, 3.689, 7.491], [3.163, 3.7, 7.441], [-1.571, 6.47, 7.438], [-3.187, 5.532, 7.923], [3.189, 5.527, 8.115], [-0.002, 5.535, 8.111], [1.596, 2.761, 8.136], [-4.777, 2.771, 8.11], [-0.006, 0.012, 8.132], [-1.584, 2.774, 8.127], [-3.188, 5.53, 9.816], [3.167, 5.483, 10.101], [1.652, 2.746, 10.121], [6.327, 5.502, 10.116], [-0.03, 5.587, 10.092], [-4.719, 2.776, 10.093], [-1.595, 2.836, 10.109], [-1.686, 6.419, 10.639], [3.269, 3.634, 10.641], [-3.17, 3.788, 10.629], [-1.636, 0.974, 10.725], [0.056, 3.722, 10.725], [-6.382, 3.632, 10.726], [1.597, 6.456, 10.698], [1.622, 6.46, 12.863], [0.538, 4.077, 12.922], [-6.335, 3.036, 12.926], [-2.159, 1.268, 12.929], [-3.176, 5.56, 12.647], [3.346, 4.532, 14.232], [-0.936, 5.999, 14.232], [-3.929, 3.41, 14.216], [0.036, 1.879, 14.355], [5.595, 5.093, 15.727], [1.627, 6.483, 15.614], [2.437, 2.345, 15.71], [-1.587, 3.745, 15.706], [3.173, 4.682, 17.05], [-0.711, 6.035, 17.057], [0.03, 1.893, 17.123], [-3.993, 3.219, 17.05], [-3.164, 5.574, 18.427], [0.814, 4.197, 18.496], [-6.358, 2.805, 18.48], [-2.37, 1.43, 18.482], [3.217, 4.642, 19.86], [-0.806, 6.039, 19.88], [0.032, 1.886, 19.887], [-3.961, 3.297, 19.859], [5.594, 5.121, 21.306], [1.62, 6.498, 21.27], [2.433, 2.353, 21.303], [-1.564, 3.741, 21.298], [3.192, 4.659, 22.657], [-0.759, 6.052, 22.669], [0.047, 1.924, 22.675], [-3.941, 3.253, 22.653], [-3.156, 5.57, 24.045], [0.832, 4.174, 24.121], [-6.382, 2.82, 24.124], [-2.35, 1.472, 24.133]]}}, {"contact_face": "(10-10)", "contact_strains_percent": [2.9, -3.0], "area_angstrom2": 70.4, "formula": "Bi23Ga73N72Rh20", "electron_barrier_eV": 2.04, "hole_barrier_eV": 1.12, "interface_energy_J_per_m2": 1.89, "rough_electron_barrier_at_the_opposite_face_eV": 0.23, "k_mesh": [6, 2, 1], "largest_force_eV_per_angstrom": 0.107, "relaxation_settled": true, "thickest_mixed_layer_angstrom": 0.2, "contact_atoms": 43, "contact_atoms_over_3.6_angstrom_from_the_semiconductors": 31, "structure_from_the_learned_potential": {"lattice_angstrom": [[4.783, 2.761, 0.0], [-6.377, 11.045, 0.0], [-0.646, -1.068, 37.558]], "species": ["Rh", "Rh", "Rh", "Rh", "Rh", "Rh", "Bi", "Bi", "Bi", "Rh", "Bi", "Bi", "Bi", "Rh", "Ga", "Ga", "Ga", "Ga", "Ga", "Ga", "Ga", "N", "N", "N", "Ga", "N", "N", "N", "N", "N", "Ga", "Ga", "Ga", "Ga", "Ga", "Ga", "Ga", "Ga", "N", "N", "N", "N", "N", "N", "N", "N", "Ga", "Ga", "Ga", "Ga", "Ga", "Ga", "Ga", "Ga", "N", "N", "N", "N", "N", "N", "N", "N", "Ga", "Ga", "Ga", "Ga", "Ga", "Ga", "Ga", "Ga", "N", "N", "N", "N", "N", "N", "N", "N", "Ga", "Ga", "Ga", "Ga", "Ga", "Ga", "Ga", "Ga", "N", "N", "N", "N", "N", "N", "N", "N", "Ga", "Ga", "Ga", "Ga", "Ga", "Ga", "Ga", "Ga", "N", "N", "N", "N", "N", "N", "N", "N", "Ga", "Ga", "Ga", "Ga", "Ga", "Ga", "Ga", "Ga", "N", "N", "N", "N", "N", "N", "N", "N", "Ga", "Ga", "Ga", "Ga", "Ga", "Ga", "Ga", "Ga", "N", "N", "N", "N", "N", "N", "N", "N", "Ga", "Ga", "Ga", "Ga", "Ga", "Ga", "Ga", "Ga", "N", "N", "N", "N", "N", "N", "N", "N", "Bi", "Bi", "Ga", "Bi", "Bi", "Bi", "Rh", "Rh", "Rh", "Rh", "Rh", "Rh", "Bi", "Bi", "Bi", "Bi", "Bi", "Bi", "Rh", "Rh", "Rh", "Rh", "Rh", "Rh", "Bi", "Bi", "Bi", "Bi", "Bi", "Bi"], "cartesian_positions_angstrom": [[0.425, 2.079, -15.706], [2.831, 3.457, -15.695], [-1.728, 5.817, -15.585], [-1.416, 10.774, -15.586], [0.653, 7.173, -15.59], [-3.795, 9.398, -15.578], [-1.851, 3.27, -14.571], [-6.056, 10.555, -14.546], [-3.961, 6.9, -14.208], [-1.563, 8.253, -13.552], [-2.866, 10.548, -13.306], [-0.224, 5.939, -13.316], [1.556, 2.919, -13.303], [-0.736, 1.4, -12.957], [-1.6, 8.275, -11.072], [4.713, 2.89, -10.882], [3.273, 5.389, -10.875], [-3.204, 11.06, -10.6], [0.006, 5.497, -10.599], [1.601, 2.759, -10.47], [-3.169, 5.511, -10.458], [-0.019, 9.189, -10.141], [-1.594, 12.026, -10.142], [1.652, 6.407, -10.143], [-4.78, 8.301, -10.458], [-3.152, 9.189, -10.098], [-1.587, 6.478, -10.096], [-4.8, 11.942, -10.038], [-0.025, 3.671, -10.032], [3.167, 3.664, -9.913], [-3.159, 9.199, -8.097], [-0.021, 9.188, -8.097], [-1.582, 6.466, -8.097], [-1.606, 12.004, -8.096], [1.625, 6.409, -8.097], [-4.8, 11.949, -8.056], [-0.02, 3.67, -8.053], [3.188, 3.678, -8.008], [-4.785, 8.284, -7.53], [-3.186, 5.515, -7.53], [0.004, 5.53, -7.492], [-3.178, 11.04, -7.492], [1.576, 2.746, -7.443], [-1.591, 8.283, -7.468], [3.185, 5.523, -7.429], [4.785, 2.753, -7.428], [-4.781, 8.283, -5.519], [-3.183, 11.042, -5.505], [-3.187, 5.521, -5.519], [-1.592, 8.283, -5.493], [-1.596, 2.766, -5.472], [0.001, 5.527, -5.506], [0.004, -0.006, -5.472], [1.588, 2.756, -5.481], [-1.589, 11.953, -4.885], [-4.775, 11.958, -4.877], [0.005, 9.204, -4.898], [-3.19, 9.2, -4.894], [1.587, 6.451, -4.884], [-1.598, 6.44, -4.894], [3.187, 3.68, -4.875], [-0.001, 3.69, -4.877], [-1.594, 11.965, -2.917], [-4.783, 11.965, -2.917], [0.0, 9.204, -2.917], [-3.188, 9.204, -2.917], [1.594, 6.443, -2.917], [-1.594, 6.443, -2.917], [3.188, 3.682, -2.917], [0.0, 3.682, -2.917], [-4.783, 8.284, -2.277], [-3.188, 11.045, -2.277], [-3.188, 5.522, -2.277], [-1.594, 8.284, -2.277], [-1.594, 2.761, -2.277], [0.0, 5.522, -2.277], [0.0, 0.0, -2.277], [1.594, 2.761, -2.277], [-4.783, 8.284, -0.32], [-3.188, 11.045, -0.32], [-3.188, 5.522, -0.32], [-1.594, 8.284, -0.32], [-1.594, 2.761, -0.32], [0.0, 5.522, -0.32], [0.0, 0.0, -0.32], [1.594, 2.761, -0.32], [-1.594, 11.965, 0.32], [-4.783, 11.965, 0.32], [0.0, 9.204, 0.32], [-3.188, 9.204, 0.32], [1.594, 6.443, 0.32], [-1.594, 6.443, 0.32], [3.188, 3.682, 0.32], [0.0, 3.682, 0.32], [-1.594, 11.965, 2.277], [-4.783, 11.965, 2.277], [0.0, 9.204, 2.277], [-3.188, 9.204, 2.277], [1.594, 6.443, 2.277], [-1.594, 6.443, 2.277], [3.188, 3.682, 2.277], [0.0, 3.682, 2.277], [-4.783, 8.284, 2.917], [-3.188, 11.045, 2.917], [-3.188, 5.522, 2.917], [-1.594, 8.284, 2.917], [-1.594, 2.761, 2.917], [0.0, 5.522, 2.917], [0.0, 0.0, 2.917], [1.594, 2.761, 2.917], [-4.777, 8.284, 4.864], [-3.19, 11.054, 4.858], [-3.182, 5.513, 4.871], [-1.587, 8.277, 4.863], [-1.598, 2.766, 4.882], [0.002, 5.522, 4.88], [-0.005, 0.014, 4.868], [1.59, 2.772, 4.877], [-1.593, 11.975, 5.47], [-4.786, 11.977, 5.496], [0.01, 9.195, 5.486], [-3.176, 9.21, 5.467], [1.59, 6.439, 5.547], [-1.594, 6.434, 5.518], [3.182, 3.691, 5.528], [-0.009, 3.686, 5.535], [-1.597, 11.973, 7.412], [0.012, 9.189, 7.432], [-3.155, 9.224, 7.411], [1.597, 0.936, 7.45], [3.175, 3.688, 7.494], [-0.016, 3.686, 7.499], [-1.595, 6.435, 7.477], [1.583, 6.439, 7.517], [-4.763, 8.289, 7.963], [-3.182, 11.062, 8.038], [-1.591, 13.802, 8.069], [-1.579, 8.278, 8.059], [1.575, 2.771, 8.123], [1.59, 8.286, 8.148], [-0.014, 5.52, 8.174], [3.178, 5.526, 8.177], [-4.673, 8.346, 9.868], [-6.29, 11.029, 10.01], [-3.197, 11.038, 10.014], [-1.617, 8.306, 10.022], [1.556, 2.73, 10.096], [-3.201, 5.593, 10.114], [-0.067, 5.519, 10.148], [-1.586, 2.754, 10.15], [-3.166, 9.228, 10.59], [-1.536, 11.893, 10.592], [-4.759, 11.952, 10.668], [3.198, 3.645, 10.654], [-0.042, 9.282, 10.638], [-1.625, 6.497, 10.76], [-0.012, 3.684, 10.805], [1.562, 6.465, 10.748], [-0.994, 10.44, 12.428], [3.566, 2.654, 12.678], [1.39, 6.616, 12.607], [-2.094, 7.05, 13.211], [-0.071, 3.568, 13.333], [-4.397, 10.919, 13.442], [0.083, 6.064, 14.533], [-2.309, 4.696, 14.56], [-4.439, 8.368, 14.631], [-2.123, 9.745, 14.737], [-0.23, 1.096, 14.803], [2.072, 2.466, 14.821], [0.192, 8.586, 15.812], [-1.932, 12.27, 15.899], [2.295, 4.975, 15.89], [-3.286, 9.039, 17.11], [0.978, 1.692, 17.219], [-1.138, 5.396, 17.043], [-3.121, 11.56, 18.321], [1.099, 4.267, 18.3], [-1.008, 7.902, 18.267], [-5.528, 10.18, 18.32], [-1.301, 2.884, 18.31], [-3.402, 6.51, 18.269], [-0.864, 10.401, 19.529], [3.364, 3.084, 19.466], [1.228, 6.786, 19.528], [-4.324, 10.882, 20.709], [-0.095, 3.564, 20.689], [-2.212, 7.221, 20.699]]}, "structure_relaxed_in_r2scan": {"lattice_angstrom": [[4.783, 2.761, 0.0], [-6.377, 11.045, 0.0], [-0.653, -1.024, 37.51]], "species": ["Rh", "Rh", "Rh", "Rh", "Rh", "Rh", "Bi", "Bi", "Bi", "Rh", "Bi", "Bi", "Bi", "Rh", "Ga", "Ga", "Ga", "Ga", "Ga", "Ga", "Ga", "N", "N", "N", "Ga", "N", "N", "N", "N", "N", "Ga", "Ga", "Ga", "Ga", "Ga", "Ga", "Ga", "Ga", "N", "N", "N", "N", "N", "N", "N", "N", "Ga", "Ga", "Ga", "Ga", "Ga", "Ga", "Ga", "Ga", "N", "N", "N", "N", "N", "N", "N", "N", "Ga", "Ga", "Ga", "Ga", "Ga", "Ga", "Ga", "Ga", "N", "N", "N", "N", "N", "N", "N", "N", "Ga", "Ga", "Ga", "Ga", "Ga", "Ga", "Ga", "Ga", "N", "N", "N", "N", "N", "N", "N", "N", "Ga", "Ga", "Ga", "Ga", "Ga", "Ga", "Ga", "Ga", "N", "N", "N", "N", "N", "N", "N", "N", "Ga", "Ga", "Ga", "Ga", "Ga", "Ga", "Ga", "Ga", "N", "N", "N", "N", "N", "N", "N", "N", "Ga", "Ga", "Ga", "Ga", "Ga", "Ga", "Ga", "Ga", "N", "N", "N", "N", "N", "N", "N", "N", "Ga", "Ga", "Ga", "Ga", "Ga", "Ga", "Ga", "Ga", "N", "N", "N", "N", "N", "N", "N", "N", "Bi", "Bi", "Ga", "Bi", "Bi", "Bi", "Rh", "Rh", "Rh", "Rh", "Rh", "Rh", "Bi", "Bi", "Bi", "Bi", "Bi", "Bi", "Rh", "Rh", "Rh", "Rh", "Rh", "Rh", "Bi", "Bi", "Bi", "Bi", "Bi", "Bi"], "cartesian_positions_angstrom": [[0.42, 2.009, -15.749], [2.897, 3.426, -15.677], [-1.699, 5.816, -15.628], [-1.392, 10.746, -15.617], [0.63, 7.179, -15.614], [-3.805, 9.459, -15.576], [-1.879, 3.309, -14.518], [-6.048, 10.504, -14.444], [-3.94, 6.876, -14.225], [-1.55, 8.231, -13.556], [-2.814, 10.524, -13.3], [-0.17, 5.856, -13.321], [1.431, 3.081, -13.376], [-0.757, 1.4, -12.932], [-1.606, 8.267, -11.079], [4.711, 2.895, -10.89], [3.274, 5.396, -10.88], [-3.21, 11.058, -10.652], [-0.002, 5.509, -10.649], [1.61, 2.758, -10.578], [-3.169, 5.515, -10.483], [-0.024, 9.19, -10.127], [-1.599, 12.026, -10.131], [1.65, 6.414, -10.122], [-4.784, 8.303, -10.479], [-3.154, 9.191, -10.089], [-1.591, 6.485, -10.079], [-4.798, 11.946, -10.044], [-0.014, 3.677, -10.041], [3.16, 3.662, -9.916], [-3.161, 9.206, -8.117], [-0.02, 9.192, -8.111], [-1.581, 6.468, -8.112], [-1.609, 12.009, -8.121], [1.626, 6.412, -8.118], [-4.799, 11.959, -8.089], [-0.012, 3.672, -8.091], [3.181, 3.677, -8.031], [-4.786, 8.289, -7.514], [-3.187, 5.519, -7.509], [0.006, 5.531, -7.483], [-3.179, 11.046, -7.485], [1.572, 2.747, -7.431], [-1.592, 8.288, -7.46], [3.189, 5.528, -7.427], [4.787, 2.758, -7.428], [-4.785, 8.285, -5.528], [-3.185, 11.045, -5.516], [-3.189, 5.521, -5.526], [-1.594, 8.284, -5.501], [-1.596, 2.767, -5.486], [0.002, 5.526, -5.515], [0.004, -0.004, -5.486], [1.586, 2.756, -5.489], [-1.59, 11.956, -4.877], [-4.775, 11.96, -4.869], [0.004, 9.207, -4.889], [-3.192, 9.203, -4.887], [1.589, 6.451, -4.877], [-1.597, 6.442, -4.886], [3.188, 3.681, -4.869], [-0.001, 3.691, -4.868], [-1.594, 11.965, -2.917], [-4.783, 11.965, -2.917], [0.0, 9.204, -2.917], [-3.188, 9.204, -2.917], [1.594, 6.443, -2.917], [-1.594, 6.443, -2.917], [3.188, 3.682, -2.917], [0.0, 3.682, -2.917], [-4.783, 8.284, -2.277], [-3.188, 11.045, -2.277], [-3.188, 5.522, -2.277], [-1.594, 8.284, -2.277], [-1.594, 2.761, -2.277], [0.0, 5.522, -2.277], [0.0, 0.0, -2.277], [1.594, 2.761, -2.277], [-4.783, 8.284, -0.32], [-3.188, 11.045, -0.32], [-3.188, 5.522, -0.32], [-1.594, 8.284, -0.32], [-1.594, 2.761, -0.32], [0.0, 5.522, -0.32], [0.0, 0.0, -0.32], [1.594, 2.761, -0.32], [-1.594, 11.965, 0.32], [-4.783, 11.965, 0.32], [0.0, 9.204, 0.32], [-3.188, 9.204, 0.32], [1.594, 6.443, 0.32], [-1.594, 6.443, 0.32], [3.188, 3.682, 0.32], [0.0, 3.682, 0.32], [-1.594, 11.965, 2.277], [-4.783, 11.965, 2.277], [0.0, 9.204, 2.277], [-3.188, 9.204, 2.277], [1.594, 6.443, 2.277], [-1.594, 6.443, 2.277], [3.188, 3.682, 2.277], [0.0, 3.682, 2.277], [-4.783, 8.284, 2.917], [-3.188, 11.045, 2.917], [-3.188, 5.522, 2.917], [-1.594, 8.284, 2.917], [-1.594, 2.761, 2.917], [0.0, 5.522, 2.917], [0.0, 0.0, 2.917], [1.594, 2.761, 2.917], [-4.776, 8.28, 4.873], [-3.191, 11.051, 4.871], [-3.182, 5.506, 4.881], [-1.587, 8.271, 4.874], [-1.599, 2.758, 4.893], [0.002, 5.514, 4.89], [-0.004, 0.008, 4.879], [1.59, 2.766, 4.89], [-1.59, 11.971, 5.468], [-4.787, 11.971, 5.497], [0.012, 9.192, 5.48], [-3.175, 9.205, 5.462], [1.591, 6.432, 5.543], [-1.592, 6.427, 5.511], [3.184, 3.684, 5.528], [-0.009, 3.679, 5.532], [-1.594, 11.965, 7.422], [0.016, 9.183, 7.436], [-3.156, 9.215, 7.415], [1.594, 0.925, 7.467], [3.179, 3.676, 7.507], [-0.016, 3.676, 7.51], [-1.592, 6.421, 7.481], [1.585, 6.426, 7.526], [-4.76, 8.281, 7.965], [-3.179, 11.051, 8.025], [-1.592, 13.79, 8.08], [-1.577, 8.267, 8.035], [1.576, 2.763, 8.117], [1.592, 8.274, 8.136], [-0.012, 5.508, 8.168], [3.179, 5.512, 8.179], [-4.67, 8.332, 9.887], [-6.292, 11.006, 10.045], [-3.192, 11.026, 10.011], [-1.612, 8.289, 10.0], [1.555, 2.706, 10.099], [-3.203, 5.575, 10.115], [-0.07, 5.502, 10.157], [-1.59, 2.728, 10.165], [-3.151, 9.217, 10.573], [-1.529, 11.869, 10.609], [-4.753, 11.934, 10.651], [3.196, 3.616, 10.681], [-0.04, 9.266, 10.622], [-1.629, 6.483, 10.738], [-0.012, 3.664, 10.804], [1.559, 6.449, 10.751], [-1.042, 10.354, 12.429], [3.447, 2.595, 12.706], [1.392, 6.612, 12.616], [-2.033, 7.092, 13.17], [-0.149, 3.562, 13.271], [-4.374, 10.798, 13.467], [0.106, 6.006, 14.541], [-2.364, 4.801, 14.563], [-4.325, 8.262, 14.561], [-2.12, 9.936, 14.896], [-0.157, 1.099, 14.722], [1.945, 2.747, 14.852], [0.153, 8.567, 15.835], [-1.957, 12.414, 15.917], [2.4, 5.112, 15.905], [-3.35, 9.032, 17.093], [0.987, 1.728, 17.195], [-1.108, 5.429, 17.04], [-3.114, 11.575, 18.308], [1.122, 4.292, 18.265], [-1.045, 7.975, 18.266], [-5.541, 10.249, 18.329], [-1.271, 2.886, 18.364], [-3.378, 6.476, 18.234], [-0.843, 10.438, 19.51], [3.347, 3.089, 19.415], [1.199, 6.81, 19.518], [-4.313, 10.946, 20.709], [-0.042, 3.573, 20.688], [-2.245, 7.26, 20.671]]}}], "notes_on_the_results": {"notes": ["the search could add or remove atoms at the chemical potentials given, as if from a reservoir, and the interface energy includes what that gained; had the two crystals been their only source, with pure elements left over, the same cells would give 1.95 J/m², or less if those elements reacted in turn"]}, "run_times": ["structure search with the learned potential PET-MAD, 2 runs (172 to 188 atoms): 670 to 756 s each on 16 vCPUs (AMD EPYC).", "r²SCAN relaxation in our DFT code, 2 runs (172 to 188 atoms): 210 to 319 s each on 16 vCPUs (Intel Xeon).", "r²SCAN single point in our DFT code (172 atoms): 2,041 s on 16 vCPUs (Intel Xeon).", "r²SCAN single point in our DFT code (188 atoms): 425 s on 16 vCPUs (Intel Xeon)."]}